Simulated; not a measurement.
{"material": "amorphous Si₃₁Se₆₄Te₅", "nominal_atomic_percent": {"Se": 64.0, "Si": 31.0, "Te": 5.0}, "how_its_cells_were_made": "A learned potential (a NEP) cooled 6 melts of about 100 atoms (starting temperature 1200 K) at 0.7 K/ps, under 0.3 GPa, and another, PET-MAD, annealed them. VASP, in r²SCAN+rVV10 without spin, then relaxed each glass's atoms and volume at 0 K. The melts were cooled under a load, which was chosen to bring six trial glasses near their measured densities. So fast a quench leaves more disorder than a real glass has, and the composition may really crystallise or unmix.", "cell": "Number 1 of 6. One cell's values scatter about the glass's.", "atoms_in_the_cell": {"Se": 64, "Si": 31, "Te": 5}, "structure": {"method": "A learned potential's quench, last relaxed in r²SCAN+rVV10 by our DFT code.", "cubic_cell_side_angstrom": 14.735, "positions_angstrom": {"Se": [[8.18, 4.37, 1.33], [13.13, 4.91, 2.53], [0.01, 3.81, 6.41], [13.97, 2.11, 13.97], [0.11, 12.66, 9.15], [4.98, 13.76, 3.29], [5.57, 3.86, 4.12], [3.47, 9.92, 8.16], [12.49, 8.44, 3.57], [12.97, 6.52, 7.64], [13.41, 0.5, 6.73], [11.25, 3.8, 5.14], [9.85, 13.05, 12.65], [3.47, 11.91, 0.58], [11.35, 3.39, 8.58], [2.86, 0.25, 9.31], [5.18, 4.9, 9.66], [8.09, 1.5, 3.84], [2.27, 4.03, 2.59], [8.98, 1.71, 13.37], [6.75, 4.54, 12.75], [3.38, 9.73, 3.88], [2.43, 0.64, 1.06], [12.31, 7.53, 14.65], [7.59, 10.37, 7.04], [9.61, 10.44, 4.23], [0.78, 7.69, 12.43], [1.86, 10.89, 11.71], [9.68, 7.54, 6.83], [11.55, 12.32, 7.37], [11.07, 2.03, 2.03], [3.6, 8.16, 9.74], [3.63, 13.84, 12.64], [11.11, 10.93, 1.01], [12.73, 14.03, 0.59], [6.62, 10.53, 2.0], [1.82, 7.06, 6.28], [1.15, 12.89, 3.36], [9.23, 7.77, 1.53], [2.59, 1.54, 4.97], [0.02, 8.93, 9.05], [9.61, 0.53, 6.66], [0.13, 10.36, 0.46], [7.97, 3.66, 7.09], [3.25, 12.74, 6.42], [7.24, 7.91, 9.84], [1.22, 5.18, 9.61], [6.56, 13.37, 13.89], [5.78, 1.89, 0.75], [12.82, 10.4, 12.41], [0.88, 7.22, 1.69], [14.24, 1.54, 10.17], [1.3, 14.27, 12.6], [6.89, 7.62, 4.48], [6.9, 11.69, 10.52], [3.94, 8.6, 0.31], [0.45, 10.54, 5.89], [14.22, 1.65, 3.24], [8.09, 9.78, 13.19], [6.12, 1.29, 10.75], [8.95, 13.73, 1.57], [11.69, 13.28, 3.92], [3.32, 2.82, 12.24], [10.12, 9.84, 9.9]], "Si": [[6.84, 2.49, 5.46], [8.06, 9.74, 10.92], [1.5, 9.09, 7.32], [3.0, 13.47, 2.17], [7.15, 8.33, 2.34], [1.65, 8.85, 10.68], [0.48, 4.98, 1.56], [6.87, 2.9, 2.52], [12.7, 9.79, 14.6], [8.64, 14.32, 14.12], [3.93, 0.87, 11.23], [10.07, 2.78, 6.81], [12.97, 13.76, 8.44], [4.35, 10.22, 1.84], [2.22, 11.49, 4.8], [10.61, 9.28, 2.54], [5.36, 3.37, 11.37], [8.73, 8.89, 8.37], [7.39, 3.04, 14.36], [11.53, 14.18, 6.02], [4.04, 14.52, 5.21], [8.45, 8.94, 5.49], [7.8, 11.99, 12.58], [1.71, 1.83, 2.87], [12.58, 4.38, 6.91], [0.9, 14.46, 10.33], [11.03, 14.5, 2.07], [13.15, 1.47, 1.23], [13.33, 7.11, 1.92], [0.4, 5.78, 7.54], [0.27, 9.88, 12.97]], "Te": [[3.16, 3.9, 8.52], [12.1, 0.18, 10.51], [5.65, 0.78, 6.87], [5.62, 6.79, 1.04], [0.15, 4.52, 13.86]]}}, "density": {"method": "The volume that VASP's r²SCAN+rVV10 gave after the learned potential's quench.", "known_error": "It was about 4% under the measured density in 32 chalcogenide glasses and films.", "g_per_cm3": 3.41}, "thermal_conductivity": {"method": "Calculated by the harmonic theory of Allen and Feldman, in r²SCAN+rVV10 without spin, by our plane-wave PAW DFT code. That relaxed the cell's atoms again at its volume, to 0.003 eV/Å, and found its force constants by perturbation theory, at 300 eV and Γ. They were interpolated to 4×4×4 wavevectors, with the long-ranged forces of the Born charges. A mode's diffusivity sums its couplings to the others by the heat flux, and we gave that sum's delta function a Gaussian's standard deviation of 0.48 meV, which is four spacings of the lower half of the modes. The modes have Bose–Einstein statistics, and the structure is frozen at every temperature. Anharmonicity, the long free paths of sound waves, any electrons' heat and a film's interfaces are left out.", "known_error": "It usually reads low, and it failed its check on changes. For about 35 chalcogenide glasses and films at room temperature, it gave a median of about 0.75 of the measured value, and 0.6 to 1.15 for eight in ten. Most bulk selenides read about 0.7, as did Ge₂Sb₂Te₅, the best-measured film, while one laboratory's films and two Te-rich glasses mostly read high. It followed the changes among bulk Ge–Ga–Se glasses, but among like tellurides it did worse than assuming none. Other temperatures are unchecked, and many such glasses soften or crystallise below 600 K.", "at_300_k_w_per_m_k": 0.15, "along_x_y_and_z_at_300_k_w_per_m_k": [0.15, 0.136, 0.163], "by_temperature_w_per_m_k": {"100 K": 0.114, "150 K": 0.129, "200 K": 0.139, "250 K": 0.146, "300 K": 0.15, "400 K": 0.155, "500 K": 0.157, "600 K": 0.159}}, "dielectric_response": {"method": "Perturbation theory in r²SCAN+rVV10 by our DFT code, on one shifted k-point, with the ions' part from the harmonic modes at Γ. One soft mode can dominate that part in a cell.", "known_error": "These weren't checked against measurements, and defect levels in a quenched cell's gap can inflate them. In 99 chalcogenide cells the electronic constant was a median 6% above that of a method in VASP, and the static one 9%.", "electronic_dielectric_constant": 4.69, "static_dielectric_constant": 5.86, "mean_born_charges_e": {"Se": -1.06, "Si": 2.2, "Te": -0.04}}, "run_times": ["r²SCAN+rVV10 relaxation, perturbation theory with a field and Allen–Feldman sums in our DFT code (100 atoms): 967 s on 16 vCPUs (AMD EPYC)."]}